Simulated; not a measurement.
{"formula": "Li2MgCrF6", "space_group": "P1", "property": "effective masses", "method": {"name": "r²SCAN+U without spin–orbit coupling or phonons, as the bare bands' conductivity masses, averaged over each edge's carriers at 300 K", "program": "The DFT code and BoltzTraP2 26.3.1"}, "notes": ["A carrier's mass is the harmonic mean over directions.", "The distance to the next band is the least at one k-point, among the states within 0.1 eV of the edge.", "A density-of-states mass is that of one band with both spins which would hold as many carriers.", "The moments are held in their order, which a real crystal may have lost at 300 K. Another order, even of nearly the same energy, can halve or double a heavy mass.", "Values are capped at 50 mₑ. A heavier mass is only rough, and the interpolation's noise can make it far too light.", "These masses can depend strongly on the U, and with the same U two codes differed by a quarter in one of our tests. Real carriers in such a crystal may hop as small polarons, which are left out.", "Coordinates of k are in the reciprocal axes of the conventional cell.", "The remaining notes are on the crystal's structure and ground state.", "In our tests on five chlorides and bromides, the gap in r²SCAN with a U was up to 1.5 eV too narrow. We have tested no fluoride, whose gap may be several eV too narrow.", "r²SCAN+U can choose the wrong magnetic order, or give one to a crystal that really has none."], "caution": "Some of these results are doubtful; see the notes after them.", "values": {"electron_mass_mₑ": 19, "electron_masses_by_direction_mₑ": {"at 2° from c": 8.2, "at 20° from a": 35, "at 20° from the normal to the ac plane": "over 50"}, "electron_density_of_states_mass_mₑ": 16, "effective_density_of_conduction_states_at_300_K_per_cm3": 1.5e+21, "conduction_bottom_at": "zone-boundary point k = (0.5, 0.5, 0.5)", "distance_to_the_next_conduction_band_of_its_spin_eV": 1.11, "distance_to_the_conduction_bottom_of_the_other_spin_eV": 1.09, "hole_mass_mₑ": 24, "hole_masses_by_direction_mₑ": {"at 14° from the normal to the ac plane": 12, "at 3° from [10−1]": 28, "at 9° from [111]": "over 50"}, "hole_density_of_states_mass_mₑ": 15, "effective_density_of_valence_states_at_300_K_per_cm3": 1.5e+21, "valence_top_at": "zone-boundary point k = (0.5, 0, 0)", "distance_to_the_next_valence_band_of_its_spin_eV": 0.98, "distance_to_the_valence_top_of_the_other_spin_eV": "over 3"}, "structure": {"cell": {"a": 4.987, "b": 5.162, "c": 5.352, "alpha": 64.52, "beta": 89.83, "gamma": 61.61}, "sites": [["Li", "1a", 0, 0, 0], ["Li", "1a", 0.4913, 0.9844, 0.51], ["Mg", "1a", 0.2762, 0.4326, 0.88], ["Cr", "1a", 0.773, 0.4326, 0.3723], ["F", "1a", 0.0337, 0.5805, 0.1413], ["F", "1a", 0.2115, 0.8849, 0.7048], ["F", "1a", 0.3382, 0.9902, 0.1601], ["F", "1a", 0.5459, 0.2573, 0.647], ["F", "1a", 0.679, 0.2514, 0.1471], ["F", "1a", 0.8819, 0.5595, 0.6465]], "relaxed_in": "r²SCAN+U (U = 1 eV on Cr)", "starting_structure": "a calculated one from the Alexandria database"}, "ground_state": {"method": "r²SCAN+U", "program": "dft", "energy_above_hull_meV_per_atom": 55, "magnetic_order": "ferromagnetic", "kind_of_order_is_decided_in_this_method": false}, "notes_on_the_results": {"notes": ["Electrons, whose edge lies at the zone-boundary point k = (0.5, 0.5, 0.5): 8.24 mₑ at 2° from c, 35.1 at 20° from a and 180 at 20° from the normal to the ac plane, with a harmonic mean of 19.3. Their density-of-states mass, that of one band with both spins which would hold as many carriers as all their valleys do, is 15.5 mₑ. At the edge's own wavevector, the next band of its spin lies 3.80 eV higher. Among the states within 0.1 eV of the edge, that vertical distance falls to about 1.11 eV. The other spin's edge lies about 1.09 eV higher.", "Holes, whose edge lies at the zone-boundary point k = (0.5, 0, 0): 12.2 mₑ at 14° from the normal to the ac plane, 27.6 at 3° from [10−1] and 100 at 9° from [111], with a harmonic mean of 23.5. Their density-of-states mass, that of one band with both spins which would hold as many carriers as all their valleys do, is 15.2 mₑ. At the edge's own wavevector, the next band of its spin lies 1.12 eV lower. Among the states within 0.1 eV of the edge, that vertical distance falls to about 0.98 eV. The other spin's edge lies about 4.61 eV lower.", "The gap of these bands, 2.35 eV, is well under HSE06's, 4.42, but HSE06 can overstate the gaps of such compounds, so either may be the nearer.", "The remaining notes are on the crystal's structure and ground state.", "The lowest calculated mixture of competing phases rests on the fitted energy of Cr, with which that metal's compounds are usually off by 0.1 eV for each of its atoms, and seldom by over 0.3. Alloys and other metal-rich compounds of Cr are left out in r²SCAN+U, and one of them might lower the mixture.", "The magnetic order is undecided, since the lowest states are too close to rank with confidence."], "on_the_method": {"known_error": "We have no test on magnets or on bands as narrow as its electrons' and holes', whose masses depend strongly on the functional and the U, and whose real carriers often hop as small polarons."}}, "run_times": {"this_property": ["r²SCAN+U single point with band energies, 5 runs (10 atoms, 392 k-points, spin-polarised): from 9 s (bands at 1 k-point) to 18 s (bands at 320 k-points) on 16 vCPUs (AMD EPYC), summing to 70 s.", "BoltzTraP2, band interpolation and Boltzmann transport (10 atoms, 2 bands, 282 irreducible k-points): 6 s on 4 vCPUs (AMD EPYC).", "Together these used 19 vCPU-minutes."]}}